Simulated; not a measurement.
{"formula": "MgHf2Pt2", "space_group": "P4/mbm", "property": "surface energy and work function", "of": {"face": "(2 0 1)", "termination": "Pt, with Hf at 0.24 Å beneath it as cut"}, "method": {"name": "r²SCAN on a slab", "program": "dft", "known_error": "In our r²SCAN tests, work functions were 0.2 eV too low on average and up to 0.7 (37 faces of 16 crystals), and five elements' mean surface energies within 21% of measurement; compounds' are untested."}, "notes": ["The surface stress is rough: in our test on one face of a metal, it went from 0.8 to 1.9 N/m with the mesh and the thickness.", "The cut breaks 15.7 Hf–Pt (2.73 to 2.81 Å), 10.5 Mg–Hf (3.28 Å), 7.9 Hf–Hf (3.31 to 3.52 Å), 5.2 Mg–Pt (2.96 Å) and 2.6 Mg–Mg (3.31 Å) bonds per nm², for the two new faces together.", "The slab is bare and stoichiometric. A learned potential (PET-OMat) chose its cut and starting positions, from which r²SCAN relaxed it. A reconstruction may have been missed, and no other thickness was tried.", "The values leave out spin–orbit coupling."], "structure": {"cell": {"a": 7.583, "c": 3.314}, "sites": [["Mg", "2a", 0, 0, 0], ["Hf", "4h", 0.1642, 0.6642, 0.5], ["Pt", "4g", 0.3661, 0.8661, 0]], "relaxed_in": "r²SCAN", "starting_structure": "a calculated one, made by putting other elements into a structure from the Materials Project or the Crystallography Open Database and relaxing it with the learned potential PET-OMat", "slab": {"atoms": 50, "thickness_A": 12.5, "surface_cell": {"a": 7.58, "b": 10.07, "gamma": 90.0}}}, "values": {"surface_energy_J_per_m2": 1.61, "work_function_eV": 3.93, "tensile_surface_stress_averaged_over_directions_N_per_m": 1.5, "outer_atoms_move_out_from_slab_middle_A": {"Pt": -0.24}}, "ground_state": {"method": "r²SCAN", "program": "dft", "energy_above_hull_meV_per_atom": 42, "magnetic_order": "none"}, "run_times": {"this_property": ["The learned potential PET-OMat, first guess at the structure, which DFT may not use (10 atoms): 9 s on 4 vCPUs (AMD EPYC).", "The learned potential PET-OMat, screening and relaxations of candidate slabs, 3 runs (at most 112 atoms): from 35 s (1 face) to 2.6 min (9 faces) on 16 vCPUs, summing to 4.5 min.", "r²SCAN relaxation in a fixed cell, 5 runs (cell with vacuum): from 6.3 min (20 atoms, 55 k-points, 5 steps) to 24 min (50 atoms, 20 k-points, 7 steps) on 16 vCPUs (AMD EPYC), summing to 75 min.", "r²SCAN single point, 9 runs: from 40 s (10 atoms, 1,224 k-points) to 6.4 min (50 atoms, 48 k-points, cell with vacuum) on 16 vCPUs, summing to 28 min.", "Together these used 29 vCPU-hours.", "These runs were for 5 cuts of its faces together."]}}